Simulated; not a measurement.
{"material": "amorphous Ga₅₁Si₃₀W₁₉ oxide", "nominal_atomic_percent": {"Ga": 17.38, "O": 65.93, "Si": 10.22, "W": 6.47}, "how_its_cells_were_made": "The learned potential PET-MAD-S 1.6 cooled 6 melts of about 101 atoms (starting temperature 3500 to 4100 K) at 77 to 91 K/ps, with its pressure corrected to DFT's, to 45% of their starting temperature, and then to 300 K in a few ps. VASP, in r²SCAN+rVV10 without spin, then relaxed each glass's atoms and volume at 0 K. Springs kept the hot anions from pairing. So fast a quench leaves more disorder than a real glass has, and the composition may really crystallise or unmix.", "cell": "Number 4 of 6. One cell's values scatter about the glass's.", "atoms_in_the_cell": {"Ga": 18, "O": 67, "Si": 11, "W": 6}, "structure": {"method": "A learned potential's quench, last relaxed in r²SCAN+rVV10 by our DFT code.", "cubic_cell_side_angstrom": 11.054, "positions_angstrom": {"Ga": [[3.94, 8.19, 10.43], [3.45, 4.09, 3.2], [2.0, 2.61, 1.15], [7.92, 9.91, 9.45], [9.59, 6.51, 1.36], [5.57, 2.87, 10.8], [6.11, 10.76, 3.88], [9.72, 9.85, 0.85], [10.66, 3.93, 10.73], [8.59, 2.11, 1.15], [5.91, 5.43, 4.7], [4.49, 1.24, 2.02], [4.56, 1.81, 8.52], [4.42, 1.58, 5.3], [6.62, 3.14, 3.06], [6.27, 10.57, 7.16], [2.29, 4.01, 9.21], [7.92, 8.18, 3.3]], "O": [[9.41, 0.41, 1.66], [1.38, 0.93, 0.78], [10.05, 8.68, 7.54], [9.01, 8.33, 1.58], [9.06, 2.7, 10.46], [1.47, 3.58, 10.84], [9.11, 5.85, 5.75], [0.33, 6.75, 2.15], [8.76, 6.37, 3.15], [2.38, 8.81, 2.72], [2.92, 9.79, 0.04], [2.74, 0.89, 5.73], [9.03, 1.14, 5.44], [3.87, 7.68, 5.9], [9.76, 9.84, 10.02], [7.42, 10.97, 10.9], [6.04, 8.86, 6.62], [4.92, 5.14, 6.17], [0.41, 7.89, 9.53], [8.76, 8.36, 5.03], [1.73, 7.41, 7.33], [10.17, 3.46, 6.46], [6.66, 2.71, 9.3], [7.51, 4.36, 4.39], [5.17, 6.74, 10.88], [5.32, 1.77, 3.61], [10.79, 1.77, 3.6], [4.72, 2.62, 6.86], [4.93, 1.04, 0.1], [8.67, 4.36, 8.44], [0.12, 3.74, 8.86], [6.51, 8.12, 2.06], [0.26, 7.55, 5.11], [2.69, 7.21, 0.53], [3.4, 3.37, 4.91], [5.3, 4.51, 3.21], [8.12, 2.03, 3.0], [2.94, 5.89, 3.1], [10.74, 6.01, 7.68], [10.23, 3.18, 1.49], [10.51, 10.25, 3.89], [0.42, 9.55, 1.24], [7.95, 10.42, 7.8], [8.88, 1.82, 7.99], [0.2, 1.09, 6.75], [5.41, 9.29, 10.96], [10.23, 5.64, 11.0], [3.88, 8.07, 8.66], [5.83, 10.92, 2.0], [2.63, 4.13, 7.4], [6.74, 2.97, 1.14], [1.47, 3.51, 2.71], [5.22, 0.17, 8.5], [0.79, 10.36, 8.5], [5.91, 0.48, 5.6], [4.99, 9.38, 4.18], [7.89, 10.26, 3.65], [3.74, 2.94, 1.67], [7.62, 8.18, 10.08], [2.61, 1.33, 8.41], [7.69, 5.99, 0.74], [10.23, 4.36, 3.85], [4.08, 3.2, 9.71], [6.29, 7.19, 4.6], [1.93, 5.78, 9.43], [3.06, 0.25, 2.62], [2.77, 9.78, 7.01]], "Si": [[8.24, 2.88, 9.04], [1.0, 6.69, 8.58], [5.9, 10.75, 0.37], [9.82, 1.86, 6.67], [3.14, 8.2, 7.26], [8.92, 5.19, 4.27], [5.28, 8.31, 5.34], [10.18, 4.43, 7.79], [10.93, 3.23, 2.96], [10.81, 9.22, 8.9], [3.85, 3.98, 6.4]], "W": [[1.84, 0.32, 7.21], [2.01, 10.39, 1.4], [2.05, 7.14, 2.17], [9.38, 0.46, 3.71], [6.72, 7.41, 0.4], [9.93, 7.53, 6.07]]}}, "density": {"method": "The volume that VASP's r²SCAN+rVV10 gave after the learned potential's quench.", "known_error": "It was 4% from the measured density (root mean square) in 45 oxide glasses and dense films.", "g_per_cm3": 4.6}, "thermal_conductivity": {"method": "Calculated by the harmonic theory of Allen and Feldman, in r²SCAN+rVV10 without spin, by our plane-wave PAW DFT code. That relaxed the cell's atoms again at its volume, to 0.003 eV/Å, and found its force constants by perturbation theory, at 500 eV and Γ. They were interpolated to 4×4×4 wavevectors, with the long-ranged forces of the Born charges. A mode's diffusivity sums its couplings to the others by the heat flux, and we gave that sum's delta function a Gaussian's standard deviation of 1.2 meV, which is four spacings of the lower half of the modes. The modes have Bose–Einstein statistics, and the structure is frozen at every temperature. Anharmonicity, the long free paths of sound waves, any electrons' heat and a film's interfaces are left out.", "known_error": "It usually reads low, and it failed its check on films. For about 55 bulk oxide glasses at room temperature, it gave a median 0.8 of the measured value, and 0.65 to 1.1 for eight in ten. About a quarter of those were measured as diffusivities, which we multiplied by our own heat capacities. For 19 oxide and nitride films the median was 0.8 too, but that range was 0.5 to 1.6, and it predicted the changes between one laboratory's films no better than assuming none. In–Zn and In–Ga–Zn oxides read 0.45 to 0.75, and no oxide of Hf or Zr could be checked. Other temperatures are nearly unchecked, and the cold values can be much lower still, as Si₃N₄'s was at 100 K.", "at_300_k_w_per_m_k": 0.635, "along_x_y_and_z_at_300_k_w_per_m_k": [0.666, 0.634, 0.604], "by_temperature_w_per_m_k": {"100 K": 0.362, "150 K": 0.475, "200 K": 0.547, "250 K": 0.598, "300 K": 0.635, "400 K": 0.684, "500 K": 0.714, "600 K": 0.733}}, "dielectric_response": {"method": "Perturbation theory in r²SCAN+rVV10 by our DFT code, on a shifted 2×2×2 mesh, with the ions' part from the harmonic modes at Γ. One soft mode can dominate that part in a cell.", "known_error": "These weren't themselves checked against measurements. In 356 oxide cells both constants were a median 2% above those of a method in VASP, whose static constant erred by about 25% against measured oxides. That one was 1.6 to 1.8 times too high for five of nine films with much La or Zr, and only 0.4 to 0.6 of the four highest measured constants, those of Nb₂O₅, SrTa₂O₆, LaLuO₃ and a bismuth borate.", "electronic_dielectric_constant": 3.1, "static_dielectric_constant": 8.54, "mean_born_charges_e": {"Ga": 3.06, "O": -1.82, "Si": 3.46, "W": 4.81}}, "run_times": ["r²SCAN+rVV10 relaxation, perturbation theory with a field and Allen–Feldman sums in our DFT code (102 atoms): 1,052 s on 16 vCPUs (Intel Xeon)."]}